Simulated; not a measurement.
{"formula": "ZnInSn2", "space_group": "P4/mmm", "property": "optical response and colour of a metal", "method": {"name": "r²SCAN", "program": "dft", "known_error": "In our tests on 21 metals, its reflectance near 633 nm missed the measured one by 4 percentage points in the median, but by 19 to 28 in copper, TiN and AuAl₂, and in an earlier test by 38 in VN."}, "notes": ["The spectrum is that of independent particles, without local fields or spin–orbit coupling. The free electrons' damping isn't calculated, but taken as 0.1 eV. The transitions between bands are smeared by 0.1 eV, and their lifetimes, which would smooth peaks and dips, are left out.", "A reflectance is a flat surface's at normal incidence, and the colour is that of its mirror reflection in daylight. They and ε are means over polarisations. The film is free-standing and has that mean ε, and the sunlight is AM1.5G. The sphere is far smaller than the wavelength, and a value for a range is a mean over photon energy.", "The lowest plasmon is taken as the first energy at which ε₁ rises through zero with an ε₂ under 2, or under 5 if that zero is sharp. The strongest peak of energy loss can lie far higher. Over 8 eV ε₁ often grazes zero, so the plasmon can be many eV wide, and another zero could have counted. Its energy hasn't been tested against measurement.", "The remaining notes are on the crystal's structure and ground state.", "r²SCAN puts grey tin, the reference for Sn, about 0.1 eV per atom too far below white tin, the metal (against the real difference in Mehl et al., arXiv:2010.07168). So a metal's formation energy can be about 0.1 eV too high for each Sn atom, as our fit to measured intermetallics also finds, with a wide scatter. That changes its energy above the hull only where elemental Sn is a competing phase."], "structure": {"cell": {"a": 3.391, "c": 8.382}, "sites": [["Zn", "1a", 0, 0, 0], ["In", "1b", 0, 0, 0.5], ["Sn", "2h", 0.5, 0.5, 0.2132]], "relaxed_in": "r²SCAN", "starting_structure": "a calculated one from the Alexandria database"}, "values": {"unscreened_plasma_energy_of_free_electrons_eV": 9.46, "least_unscreened_plasma_energy_over_polarisations_eV": 8.21, "polarisation_of_plasmon_and_onset": "across c", "lowest_plasmon_eV": 12.37, "interband_onset_eV": null, "reflectance_percent": {"450 nm": 89, "550 nm": 88, "633 nm": 87, "650 nm": 88}, "permittivity_at_633_nm": {"ε1": -44, "ε2": 23}, "interband_ε2": {"0.5 eV": 105, "0.75 eV": 93, "1 eV": 87, "1.25 eV": 66, "1.5 eV": 42, "2 eV": 21, "3 eV": 6.0, "5 eV": 1.3}, "plasmonic_quality_−ε1/ε2_at_633_nm": 1.9, "colour_CIELAB": {"L*": 95, "a*": 0, "b*": 0, "C*": 0}, "sunlight_absorbed_by_an_opaque_piece_percent": 12, "daylight_through_a_10_nm_film_percent": 11, "width_of_hyperbolic_range_eV": 0.0, "absorption_of_a_small_sphere_in_water_um2_per_um3": {"400 to 700 nm": 3.6, "700 to 1350 nm": 0.98}, "mean_interband_ε2_from_800_to_2500_nm": 78}, "ground_state": {"method": "r²SCAN", "program": "dft", "energy_above_hull_meV_per_atom": 185, "magnetic_order": "none"}, "notes_on_the_results": {"notes": ["The free electrons' plasma energy is 9.46 eV (10.0 across c and 8.2 along c). The plasmon is given for light polarised across c, where the crystal conducts best. With the transitions between bands, the lowest plasmon lies at 12.37 eV, where that polarisation's ε₁ rises through zero and ε₂, with the free electrons' part, is 0.23.", "For light polarised across c, the ε₂ of the transitions between bands is already over 1 at 0.3 eV, the lowest energy that is looked at, so no onset is given. A clear window, in which it stays under 1 just above the plasmon, is looked for only where the plasmon lies under 5 eV.", "At 633 nm, depending on the polarisation, it reflects 89% across c and 84% along c, a contrast of 5 points.", "The absorption of a small sphere of it in water has no strong, clear peak between 0.5 and 5 eV, but rises to 56 μm² per μm³ by 5 eV. The sphere's plasmon needs ε₁ near −3.5 and a small ε₂."]}, "run_times": {"this_property": ["r²SCAN single point with independent-particle optics (4 atoms, 600 k-points, 300-point k-mesh for the optics, 58 bands, k·p interpolation between the k-points): 44 s on 4 vCPUs (AMD EPYC)."]}}